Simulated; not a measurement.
{"series": "A free film of a compound in the phase polar orthorhombic (Pca2₁) with (111) faces, 5 layers of cations thick, in a 1×2 cell, at its crystal's own lattice, with 1 × (F⁻ added on the polarisation's positive face and O replaced by F on its negative one) in the cell", "what_changes": "the compound", "about": "These values are gathered from the members' own records, and the series may have further members that aren't given here. A pair of members is compared in the methods that have both. The methods disagree on it if two put it in opposite orders, each by more than any stated margin, and it's otherwise too close to tell if one is within that margin. Signs are counted likewise. A percentage is null where the mean size is within the margin. Agreement between methods doesn't show that they're right.", "quantities": [{"quantity": "the film's energy over the compound's usual crystal, against free HF and H2O at 0 K, in meV per cation", "methods_and_checks": ["Single points, in VASP unless another code is named, on r²SCAN+rVV10 structures that the learned potential PET-MAD searched, at 0 K with static nuclei. One-shot HSE06 is HSE06's energy and levels on r²SCAN+rVV10's orbitals, without self-consistency. It hasn't been checked against measurements. A search with twice the effort, from another seed, found a lower form, by over 0.02 J/m², in 3 of 34 films with an ending or moved ions that keep their phase. The largest gain was 0.09 J/m², or 8% of their mean surface energy. The records give the forms so found, but a film with no such start may have missed as much."], "members": [{"member": "HfO2", "note": "Its faces have over 11 μC/cm² of uncancelled charge.", "r²SCAN+rVV10": 437.6, "r²SCAN": 384.0, "PBEsol": 366.9, "LDA": 417.3, "one-shot HSE06": 360.6}, {"member": "ZrO2", "note": "Its faces have over 11 μC/cm² of uncancelled charge.", "r²SCAN+rVV10": 395.4, "r²SCAN": 344.8, "PBEsol": 338.3, "LDA": 386.8, "one-shot HSE06": 331.7}, {"member": "Hf0.5Zr0.5O2", "note": "Its faces have over 11 μC/cm² of uncancelled charge.", "r²SCAN+rVV10": 414.1, "r²SCAN": 362.1, "PBEsol": 351.2, "LDA": 400.4, "one-shot HSE06": 344.8}], "agreement": {"margin": 3.0, "all methods": {"on_each_member's_sign": {"agree": 3, "disagree": 0}, "on_each_pair's_order": {"agree": 3, "disagree": 0}}, "r²SCAN against r²SCAN+rVV10": {"on_each_member's_sign": {"agree": 3, "disagree": 0}, "on_each_pair's_order": {"agree": 3, "disagree": 0}, "mean_difference": -52.1, "mean_absolute_difference_as_percent_of_the_mean_size": 12.5, "mean_absolute_difference_in_changes_between_members_as_percent_of_their_mean_size": 7.1}, "PBEsol against r²SCAN+rVV10": {"on_each_member's_sign": {"agree": 3, "disagree": 0}, "on_each_pair's_order": {"agree": 3, "disagree": 0}, "mean_difference": -63.6, "mean_absolute_difference_as_percent_of_the_mean_size": 15.3, "mean_absolute_difference_in_changes_between_members_as_percent_of_their_mean_size": 32.2}, "LDA against r²SCAN+rVV10": {"on_each_member's_sign": {"agree": 3, "disagree": 0}, "on_each_pair's_order": {"agree": 3, "disagree": 0}, "mean_difference": -14.2, "mean_absolute_difference_as_percent_of_the_mean_size": 3.4, "mean_absolute_difference_in_changes_between_members_as_percent_of_their_mean_size": 27.7}, "one-shot HSE06 against r²SCAN+rVV10": {"on_each_member's_sign": {"agree": 3, "disagree": 0}, "on_each_pair's_order": {"agree": 3, "disagree": 0}, "mean_difference": -70.0, "mean_absolute_difference_as_percent_of_the_mean_size": 16.8, "mean_absolute_difference_in_changes_between_members_as_percent_of_their_mean_size": 31.5}}}, {"quantity": "the film's gap, in eV", "methods_and_checks": ["Single points, in VASP unless another code is named, on r²SCAN+rVV10 structures that the learned potential PET-MAD searched, at 0 K with static nuclei. One-shot HSE06 is HSE06's energy and levels on r²SCAN+rVV10's orbitals, without self-consistency. The crystals' ionisation energies in HSE06, one-shot or self-consistent, against 9 from photoemission on oxides and GaN: 7% off on average (our mark is 10%), and 3 are too large in size; the changes between them are 71% off (mark 50%), and 24 of 27 go the right way. This missed our marks. A search with twice the effort, from another seed, found a lower form, by over 0.02 J/m², in 3 of 34 films with an ending or moved ions that keep their phase. The largest gain was 0.09 J/m², or 8% of their mean surface energy. The records give the forms so found, but a film with no such start may have missed as much. One-shot gaps are wider than self-consistent ones by 10% in TiO2, 32% in CeO2, and within 5% of them in our other compounds that had both."], "members": [{"member": "HfO2", "note": "Its faces have over 11 μC/cm² of uncancelled charge.", "r²SCAN+rVV10": 3.84, "one-shot HSE06": 5.08}, {"member": "ZrO2", "note": "Its faces have over 11 μC/cm² of uncancelled charge.", "r²SCAN+rVV10": 3.6, "one-shot HSE06": 4.81}, {"member": "Hf0.5Zr0.5O2", "note": "Its faces have over 11 μC/cm² of uncancelled charge.", "r²SCAN+rVV10": 3.59, "one-shot HSE06": 4.81}], "agreement": {"margin": 0.05, "one-shot HSE06 against r²SCAN+rVV10": {"on_each_member's_sign": {"agree": 3, "disagree": 0}, "on_each_pair's_order": {"agree": 2, "disagree": 0, "too_close_to_tell": 1}, "mean_difference": 1.22, "mean_absolute_difference_as_percent_of_the_mean_size": 33.3, "mean_absolute_difference_in_changes_between_members_as_percent_of_their_mean_size": 12.0}}}, {"quantity": "the energy of the change from the bare film, against free HF and H2O at 0 K, in eV for each pair of charges", "methods_and_checks": ["Single points, in VASP unless another code is named, on r²SCAN+rVV10 structures that the learned potential PET-MAD searched, at 0 K with static nuclei. One-shot HSE06 is HSE06's energy and levels on r²SCAN+rVV10's orbitals, without self-consistency. It hasn't been checked against measurements. A search with twice the effort, from another seed, found a lower form, by over 0.02 J/m², in 3 of 34 films with an ending or moved ions that keep their phase. The largest gain was 0.09 J/m², or 8% of their mean surface energy. The records give the forms so found, but a film with no such start may have missed as much."], "members": [{"member": "HfO2", "note": "Its faces have over 11 μC/cm² of uncancelled charge.", "r²SCAN+rVV10": -4.06, "r²SCAN": -3.95, "PBEsol": -3.67, "LDA": -3.964, "one-shot HSE06": -3.666}, {"member": "ZrO2", "note": "Its faces have over 11 μC/cm² of uncancelled charge.", "r²SCAN+rVV10": -3.727, "r²SCAN": -3.612, "PBEsol": -3.31, "LDA": -3.656, "one-shot HSE06": -3.455}, {"member": "Hf0.5Zr0.5O2", "note": "Its faces have over 11 μC/cm² of uncancelled charge.", "r²SCAN+rVV10": -3.823, "r²SCAN": -3.72, "PBEsol": -3.46, "LDA": -3.737, "one-shot HSE06": -3.529}], "agreement": {"margin": 0.03, "all methods": {"on_each_member's_sign": {"agree": 3, "disagree": 0}, "on_each_pair's_order": {"agree": 3, "disagree": 0}}, "r²SCAN against r²SCAN+rVV10": {"on_each_member's_sign": {"agree": 3, "disagree": 0}, "on_each_pair's_order": {"agree": 3, "disagree": 0}, "mean_difference": 0.109, "mean_absolute_difference_as_percent_of_the_mean_size": 2.8, "mean_absolute_difference_in_changes_between_members_as_percent_of_their_mean_size": 3.6}, "PBEsol against r²SCAN+rVV10": {"on_each_member's_sign": {"agree": 3, "disagree": 0}, "on_each_pair's_order": {"agree": 3, "disagree": 0}, "mean_difference": 0.39, "mean_absolute_difference_as_percent_of_the_mean_size": 10.1, "mean_absolute_difference_in_changes_between_members_as_percent_of_their_mean_size": 16.2}, "LDA against r²SCAN+rVV10": {"on_each_member's_sign": {"agree": 3, "disagree": 0}, "on_each_pair's_order": {"agree": 3, "disagree": 0}, "mean_difference": 0.0843, "mean_absolute_difference_as_percent_of_the_mean_size": 2.2, "mean_absolute_difference_in_changes_between_members_as_percent_of_their_mean_size": 7.5}, "one-shot HSE06 against r²SCAN+rVV10": {"on_each_member's_sign": {"agree": 3, "disagree": 0}, "on_each_pair's_order": {"agree": 3, "disagree": 0}, "mean_difference": 0.32, "mean_absolute_difference_as_percent_of_the_mean_size": 8.3, "mean_absolute_difference_in_changes_between_members_as_percent_of_their_mean_size": 36.6}}}, {"quantity": "the vacuum's level beside the polarisation's negative face, over that beside its positive one, in eV", "methods_and_checks": ["Single points, in VASP unless another code is named, on r²SCAN+rVV10 structures that the learned potential PET-MAD searched, at 0 K with static nuclei. One-shot HSE06 is HSE06's energy and levels on r²SCAN+rVV10's orbitals, without self-consistency. It hasn't been checked against measurements. A search with twice the effort, from another seed, found a lower form, by over 0.02 J/m², in 3 of 34 films with an ending or moved ions that keep their phase. The largest gain was 0.09 J/m², or 8% of their mean surface energy. The records give the forms so found, but a film with no such start may have missed as much."], "members": [{"member": "HfO2", "note": "Its faces have over 11 μC/cm² of uncancelled charge.", "r²SCAN+rVV10": 0.71, "r²SCAN": 0.71, "PBEsol": 0.64, "LDA": 0.65}, {"member": "ZrO2", "note": "Its faces have over 11 μC/cm² of uncancelled charge.", "r²SCAN+rVV10": 0.53, "r²SCAN": 0.52, "PBEsol": 0.48, "LDA": 0.49}, {"member": "Hf0.5Zr0.5O2", "note": "Its faces have over 11 μC/cm² of uncancelled charge.", "r²SCAN+rVV10": 0.58, "r²SCAN": 0.57, "PBEsol": 0.53, "LDA": 0.54}], "agreement": {"margin": 0.05, "all methods": {"on_each_member's_sign": {"agree": 3, "disagree": 0}, "on_each_pair's_order": {"agree": 2, "disagree": 0, "too_close_to_tell": 1}}, "r²SCAN against r²SCAN+rVV10": {"on_each_member's_sign": {"agree": 3, "disagree": 0}, "on_each_pair's_order": {"agree": 2, "disagree": 0, "too_close_to_tell": 1}, "mean_difference": -0.00667, "mean_absolute_difference_as_percent_of_the_mean_size": 1.1, "mean_absolute_difference_in_changes_between_members_as_percent_of_their_mean_size": 5.6}, "PBEsol against r²SCAN+rVV10": {"on_each_member's_sign": {"agree": 3, "disagree": 0}, "on_each_pair's_order": {"agree": 2, "disagree": 0, "too_close_to_tell": 1}, "mean_difference": -0.0567, "mean_absolute_difference_as_percent_of_the_mean_size": 9.3, "mean_absolute_difference_in_changes_between_members_as_percent_of_their_mean_size": 11.1}, "LDA against r²SCAN+rVV10": {"on_each_member's_sign": {"agree": 3, "disagree": 0}, "on_each_pair's_order": {"agree": 2, "disagree": 0, "too_close_to_tell": 1}, "mean_difference": -0.0467, "mean_absolute_difference_as_percent_of_the_mean_size": 7.7, "mean_absolute_difference_in_changes_between_members_as_percent_of_their_mean_size": 11.1}}}, {"quantity": "the polar shift in the film's middle, as a percentage of the crystal's", "methods_and_checks": ["Single points, in VASP unless another code is named, on r²SCAN+rVV10 structures that the learned potential PET-MAD searched, at 0 K with static nuclei. One-shot HSE06 is HSE06's energy and levels on r²SCAN+rVV10's orbitals, without self-consistency. It hasn't been checked against measurements. A search with twice the effort, from another seed, found a lower form, by over 0.02 J/m², in 3 of 34 films with an ending or moved ions that keep their phase. The largest gain was 0.09 J/m², or 8% of their mean surface energy. The records give the forms so found, but a film with no such start may have missed as much."], "members": [{"member": "HfO2", "note": "Its faces have over 11 μC/cm² of uncancelled charge.", "r²SCAN+rVV10": 89.0}, {"member": "ZrO2", "note": "Its faces have over 11 μC/cm² of uncancelled charge.", "r²SCAN+rVV10": 88.0}, {"member": "Hf0.5Zr0.5O2", "note": "Its faces have over 11 μC/cm² of uncancelled charge.", "r²SCAN+rVV10": 90.0}]}]}